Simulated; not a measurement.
{"formula": "La3Au2In9", "space_group": "Immm", "property": "electric field gradients and quadrupole couplings", "method": {"name": "r²SCAN", "program": "dft", "known_error": "These runs use's own PAW data, which differ from the ground state's."}, "notes": ["The gradients are for atoms at rest. Vzz is the tensor's principal value of largest size. A coupling is the size of eQVzz/h, for the isotope's tabulated quadrupole moment Q (Stone, IAEA, INDC(NDS)-0833, 2021). A site's number counts its element's sites in the structure's order.", "Spin–orbit coupling is left out, which can move the gradients at and beside Au and In. In our tests it moved some heavy elements' by next to nothing, and Bi's in Bi₂Se₃ by over half."], "caution": "Some of these results are doubtful; see the notes after them.", "values": {"sites": {"La1": {"Vzz_1e21_V_per_m2": 5.03, "asymmetry": 0.73, "isotope": "139La", "quadrupole_coupling_size_MHz": 25.1, "highest_NQR_line_MHz": 5.06}, "La2": {"Vzz_1e21_V_per_m2": -5.4, "asymmetry": 0.75, "isotope": "139La", "quadrupole_coupling_size_MHz": 26.9, "highest_NQR_line_MHz": 5.42}, "Au": {"Vzz_1e21_V_per_m2": 1.56, "asymmetry": 0.92, "Vzz_axis": "along a", "isotope": "197Au", "quadrupole_coupling_size_MHz": 20.7, "highest_NQR_line_MHz": 11.7}, "In1": {"Vzz_1e21_V_per_m2": -13.9, "asymmetry": 0.53, "isotope": "115In", "quadrupole_coupling_size_MHz": 260, "highest_NQR_line_MHz": 42.4}, "In2": {"Vzz_1e21_V_per_m2": 7.71, "asymmetry": 0.78, "isotope": "115In", "quadrupole_coupling_size_MHz": 144, "highest_NQR_line_MHz": 22.8}, "In3": {"Vzz_1e21_V_per_m2": 4.99, "asymmetry": 0.36, "isotope": "115In", "quadrupole_coupling_size_MHz": 93.1, "highest_NQR_line_MHz": 15.4}}}, "structure": {"cell": {"a": 4.701, "b": 11.326, "c": 13.471}, "sites": [["La", "2a", 0, 0, 0], ["La", "4i", 0, 0, 0.3225], ["Au", "4h", 0, 0.2032, 0.5], ["In", "2d", 0.5, 0, 0.5], ["In", "8l", 0, 0.2774, 0.1322], ["In", "8l", 0, 0.3738, 0.3405]], "relaxed_in": "r²SCAN", "starting_structure": "a guess, made by putting other elements into a known structure and scaling its cell"}, "ground_state": {"method": "r²SCAN", "program": "dft", "energy_above_hull_meV_per_atom": 35, "magnetic_order": "none"}, "notes_on_the_results": {"notes": ["At Au, a coarser mesh of k-points changes the gradient by 17%.", "By Löwdin's projections in the DFT code, Au's d orbitals hold 9.61 electrons, and dxy + dx²−y² − (dxz + dyz)/2 − dz² is −0.01, with z along the axis of Vzz. These counts move charge from anions to cations, so they compare only between sites with like neighbours, and to about 0.03 electron. A positive imbalance makes Vzz more positive, but uneven p orbitals, which aren't counted, often outweigh it.", "The gradient at Au is less sure than the known error says. Those of linear gold(I) were 11 to 38% too small, and those of square-planar gold(III) up to 1.9 mm/s off, most of all where the measured one is near zero.", "At La1, La2, In1, In2 and In3, a coarser mesh of k-points may change the gradient by up to a quarter, or by 0.04 × 10²¹ V/m² where it is small.", "Where the asymmetry is near 1, Vzz's sign and axis say little."]}, "run_times": {"this_property": ["r²SCAN single point with electric field gradients (14 atoms, 576 k-points): 3.2 min on 4 vCPUs (Intel Xeon).", "r²SCAN single point with electric field gradients on a coarser k-mesh as a check (14 atoms, 288 k-points): 51 s on 4 vCPUs (Intel Xeon).", "r²SCAN single point (14 atoms, 288 k-points): 32 s on 16 vCPUs (Intel Xeon).", "Together these used 25 vCPU-minutes."]}}